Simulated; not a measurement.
{"formula": "Sr2CaRhO6", "space_group": "Fm-3m", "property": "band gap", "method": {"name": "HSE06, without phonons or spin–orbit coupling", "program": "dft", "known_error": "In our one test on a magnet of a 4d or 5d metal HSE06's gap was about 2 eV wider than the measured one, and in 44 magnetic insulators of 3d metals it missed by 0.7 eV on average."}, "notes": ["Whether the gap is direct is judged in the zone of the magnetic cell, which is twice as large as the crystal's primitive cell and folds its bands.", "The remaining notes are on the crystal's structure and ground state.", "r²SCAN can choose the wrong magnetic order, or give one to a crystal that really has none."], "caution": "Some of these results are doubtful; see the notes after them.", "values": {"band_gap_eV": 0.91, "gap_type": "direct", "least_direct_gap_eV": 0.91}, "structure": {"cell": {"a": 8.198}, "sites": [["Sr", "8c", 0.25, 0.25, 0.25], ["Ca", "4a", 0, 0, 0], ["Rh", "4b", 0.5, 0.5, 0.5], ["O", "24e", 0.268, 0, 0]], "relaxed_in": "r²SCAN", "starting_structure": "a calculated one from the Alexandria database"}, "ground_state": {"method": "r²SCAN", "program": "dft", "energy_above_hull_meV_per_atom": 48, "band_gap_eV": 0.15, "magnetic_order": "antiferromagnetic"}, "notes_on_the_results": {"notes": ["HSE06 can hold up moments and open a false gap in a compound of a 4d or 5d metal that is really a metal, as many ruthenates and molybdates are.", "The remaining notes are on the crystal's structure and ground state.", "The crystal lies 48 meV per atom above another structure of this formula, one from Alexandria in space group P2_1/c.", "The ground state leaves out spin–orbit coupling, which is strong on Rh, and can change or remove the moments, and with them the order and any gap."]}, "run_times": {"this_property": ["HSE06 single point with band energies, 3 runs (20 atoms, 32 k-points, spin-polarised): from 23 s (bands at 3 k-points) to 24 s (bands at 2 k-points) on 16 vCPUs (AMD EPYC), summing to 71 s.", "PBEsol+U single point, 6 runs (20 atoms, 8 k-points, spin-polarised): 6 to 12 s each on 4 vCPUs (Intel Xeon), summing to 59 s.", "PBEsol+U search for the lowest filling of the orbitals (20 atoms, 8 k-points, spin-polarised, light settings): 8 s on 4 vCPUs (Intel Xeon).", "Together these used 23 vCPU-minutes."]}}